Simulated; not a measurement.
{"material": "amorphous Hf₅₈La₂₇Al₁₅ oxide", "family": "amorphous high-κ oxides", "design": {"base": "Hf", "second": "Al", "second_percent": 15, "third": "La", "third_percent": 27, "fourth": null, "fourth_percent": 0, "nitrogen": 0}, "nominal_atomic_percent": {"Al": 5.38, "Hf": 20.79, "La": 9.68, "O": 64.16}, "method": "One cell of this glass, which learned potentials quenched from the melt and DFT then relaxed. One cell's values scatter about the glass's. Springs kept the hot anions from pairing. So fast a quench leaves more disorder than a real glass has, and the composition may really crystallise or unmix. VASP then calculated the cells in r²SCAN+rVV10 at one k-point, without spin. A cell counts as relaxed if no force is over 0.15 eV/Å. A learned potential proposes how the ions follow a strain or a field, and directions in which it slides are pinned. That can leave one cell's modulus a fifth too high. The moduli are Voigt's averages, an upper bound. Neighbours are counted within 1.32 times the cation's usual distance to its three nearest anions, and their means are over the cations. The mean bond length averages each kind of bond's median. The formation energy is from the elements' crystals and molecules, whose runs had their own cutoff and k-meshes, with no correction. The electrons' responses are plain r²SCAN's. The spectrum is of independent electrons on a finer mesh, with the empty bands raised by HSE06's shift. Tauc's line is fitted where α is 30,000 to 200,000 per cm, and no gap is given where it ends well below the cells' lowest transitions. The index is at 633 nm, from ε∞ in a finite field, with that spectrum's dispersion.", "check_against_measurements": {"summary": "Against measurements on dense films and bulk glasses of oxides and oxynitrides, this method's mean error, and its root-mean-square error in a change, were: density 1% low and 5% (45 cases); Young's modulus 18% low and 21% (29 cases); index 1% high and 3% (34 cases); dielectric constant κ 3% low and 37% (76 cases); Tauc gap 13% low and 23% (31 cases, and 1 with no value). Over amorphous materials of all sorts, they were 1% high and 2% for 50 bond lengths, and 1% high and 13% for 53 coordination numbers. No formation energy or thermal conductivity was compared.", "properties": {"density": {"bar": "met", "least_change_taken_as_resolved": "12%"}, "Young's modulus": {"bar": "missed, with an error in a change of 21% (23% among films), against a bar of 11% and 64% for predicting no change", "least_change_taken_as_resolved": "26%"}, "refractive index": {"bar": "missed, with an error in a change of 4.1% among films, against a bar of 3.5% and 19% for predicting no change", "least_change_taken_as_resolved": "7%"}, "dielectric constant κ": {"bar": "missed, with an error in a change of 37% (45% among films), against a bar of 15% and 90% for predicting no change", "least_change_taken_as_resolved": "57%"}, "Tauc gap": {"bar": "missed, with an error in a change of 23%, against a bar of 9% and 39% for predicting no change", "least_change_taken_as_resolved": "26%"}, "mean bond length": {"bar": "missed, with an error in a change of 2.7% among films, against a bar of 2% and 22% for predicting no change", "least_change_taken_as_resolved": "4%"}, "mean coordination number": {"bar": "missed, with an error in a change of 13% (15% among films), against a bar of 10% and 69% for predicting no change", "least_change_taken_as_resolved": "17%"}}}, "atoms_in_the_cell": {"Al": 5, "Hf": 21, "La": 11, "O": 66}, "density_g_per_cm3": 7.766, "youngs_modulus_gpa": 127.696, "mean_coordination": 6.351, "mean_bond_length_angstrom": 2.215, "formation_energy_ev_per_atom": -3.701, "bulk_modulus_gpa": 100.631, "shear_modulus_gpa": 49.552, "failures": [], "structure_from_the_learned_potential": {"cubic_cell_side_angstrom": 11.209, "positions_angstrom": {"Al": [[5.624, 3.393, 1.55], [9.081, 5.285, 5.808], [4.069, 10.408, 4.529], [0.563, 0.185, 11.021], [0.077, 3.245, 2.641]], "Hf": [[8.323, 8.078, 7.737], [6.633, 8.147, 10.597], [9.912, 8.548, 4.43], [6.446, 0.836, 0.33], [5.221, 9.784, 7.498], [10.125, 5.09, 9.001], [1.491, 3.054, 11.066], [2.405, 4.835, 2.458], [3.278, 7.564, 5.264], [5.683, 5.054, 3.919], [7.586, 10.508, 5.155], [2.337, 6.403, 8.268], [5.911, 6.049, 7.19], [9.312, 10.96, 9.101], [7.067, 4.845, 9.933], [0.774, 5.616, 5.475], [3.055, 0.956, 2.078], [8.401, 2.506, 3.538], [4.149, 6.066, 0.249], [3.773, 1.562, 8.845], [0.207, 0.292, 4.288]], "La": [[7.133, 2.483, 7.018], [9.0, 6.153, 1.869], [9.226, 2.72, 0.075], [1.295, 9.882, 7.284], [3.533, 9.849, 10.635], [8.889, 10.123, 1.649], [0.054, 2.282, 7.714], [11.113, 8.169, 10.14], [5.827, 8.349, 2.755], [3.126, 2.792, 5.533], [1.67, 8.741, 2.338]], "O": [[8.227, 8.013, 0.64], [6.626, 3.295, 0.08], [3.686, 10.35, 1.659], [6.621, 3.42, 3.018], [7.9, 6.271, 6.589], [10.126, 10.469, 10.959], [10.071, 6.486, 4.855], [3.286, 10.943, 8.335], [5.083, 0.827, 10.099], [5.879, 4.425, 8.416], [1.086, 0.959, 6.007], [3.031, 4.223, 0.362], [2.599, 6.653, 1.431], [3.488, 8.928, 3.75], [0.742, 5.942, 9.399], [6.249, 6.096, 0.064], [0.608, 4.423, 1.333], [4.026, 6.748, 6.988], [4.901, 1.792, 1.535], [1.513, 7.34, 6.476], [10.462, 8.224, 2.49], [7.963, 1.268, 1.826], [1.947, 2.679, 2.394], [6.634, 11.034, 6.946], [7.092, 6.234, 3.04], [9.639, 6.974, 8.708], [2.21, 2.733, 9.085], [3.778, 6.123, 9.562], [8.507, 3.796, 5.145], [8.481, 3.819, 8.7], [1.242, 11.138, 2.682], [2.005, 6.546, 4.029], [9.254, 1.138, 7.641], [0.802, 4.272, 3.993], [0.49, 9.46, 4.876], [7.647, 1.265, 4.942], [9.004, 5.208, 10.8], [2.312, 1.049, 0.008], [3.692, 4.294, 4.048], [11.03, 3.435, 9.837], [7.971, 8.909, 3.641], [6.599, 10.115, 0.709], [11.184, 1.703, 0.675], [3.666, 9.57, 6.113], [4.745, 4.896, 1.942], [6.316, 8.264, 6.891], [0.227, 0.49, 9.219], [10.499, 1.978, 3.684], [4.826, 8.04, 0.502], [10.4, 9.396, 8.272], [10.463, 4.821, 6.886], [5.787, 10.225, 4.325], [8.869, 9.156, 6.116], [4.637, 2.063, 7.164], [9.563, 10.702, 4.062], [1.969, 8.337, 8.951], [7.942, 9.349, 9.264], [4.969, 6.874, 4.469], [5.277, 9.108, 9.317], [3.487, 0.786, 4.15], [7.999, 0.929, 10.245], [6.964, 6.801, 8.974], [1.277, 9.719, 0.153], [5.854, 4.514, 5.831], [9.482, 3.763, 2.267], [1.987, 4.693, 6.767]]}}, "structure_relaxed_by_dft": {"cubic_cell_side_angstrom": 11.141, "positions_angstrom": {"Al": [[5.605, 3.344, 1.537], [8.978, 5.294, 5.748], [4.022, 10.31, 4.59], [0.555, 0.301, 10.885], [0.107, 3.161, 2.36]], "Hf": [[8.117, 8.051, 7.652], [6.706, 8.144, 10.596], [9.915, 8.459, 4.397], [6.424, 0.76, 0.314], [5.216, 9.925, 7.548], [10.004, 5.083, 8.922], [1.527, 3.193, 10.891], [2.393, 4.843, 2.485], [3.252, 7.475, 5.375], [5.662, 4.934, 3.963], [7.622, 10.449, 5.121], [2.193, 6.592, 8.436], [5.769, 5.985, 7.112], [9.202, 11.024, 8.903], [6.963, 4.821, 9.851], [0.745, 5.449, 5.363], [3.06, 0.929, 1.998], [8.408, 2.49, 3.485], [4.221, 6.076, 0.319], [3.623, 1.368, 9.025], [0.271, 0.329, 4.252]], "La": [[7.144, 2.346, 7.062], [8.943, 6.044, 1.859], [9.146, 2.631, 11.079], [1.199, 9.918, 7.252], [3.398, 9.413, 10.54], [8.96, 10.086, 1.669], [0.229, 2.426, 7.521], [10.647, 8.237, 10.129], [5.808, 8.269, 2.892], [3.427, 2.686, 5.641], [1.672, 8.707, 2.367]], "O": [[8.492, 7.938, 0.477], [6.574, 3.259, 0.06], [3.561, 10.219, 1.579], [6.613, 3.367, 2.985], [7.731, 6.236, 6.472], [9.914, 10.849, 10.831], [10.005, 6.42, 4.779], [3.195, 10.69, 8.428], [4.913, 0.575, 10.227], [5.593, 4.487, 8.476], [1.199, 0.924, 5.946], [3.139, 4.323, 0.12], [2.711, 6.681, 1.521], [3.53, 8.806, 3.802], [0.654, 5.916, 9.475], [6.316, 6.08, 0.14], [0.677, 4.499, 1.163], [3.821, 6.49, 7.097], [4.913, 1.732, 1.537], [1.445, 7.124, 6.509], [10.443, 8.133, 2.466], [7.978, 1.227, 1.745], [2.05, 2.732, 2.198], [6.959, 10.828, 7.061], [7.018, 6.193, 3.076], [9.546, 6.953, 8.477], [2.291, 2.842, 8.921], [3.635, 6.837, 9.755], [8.449, 3.846, 4.987], [8.323, 3.847, 8.604], [1.222, 11.125, 2.605], [2.071, 6.452, 4.075], [9.279, 1.288, 7.472], [0.687, 4.342, 3.695], [0.566, 9.378, 4.79], [7.602, 1.276, 4.897], [8.941, 5.166, 10.698], [2.309, 1.115, 11.0], [3.677, 4.219, 4.062], [10.951, 3.408, 9.671], [7.963, 8.898, 3.572], [6.753, 9.99, 0.757], [0.059, 1.872, 0.731], [3.623, 9.503, 6.175], [4.718, 4.822, 1.982], [6.09, 8.236, 6.931], [0.296, 0.542, 9.059], [10.501, 1.987, 3.591], [4.984, 8.033, 0.671], [10.248, 9.455, 8.147], [10.341, 4.785, 6.825], [5.754, 10.184, 4.488], [8.805, 8.98, 6.015], [4.751, 1.53, 7.358], [9.565, 10.652, 4.097], [1.669, 8.404, 8.953], [8.022, 9.251, 9.295], [5.012, 6.718, 4.771], [5.383, 9.169, 9.329], [3.465, 0.735, 4.077], [7.717, 1.02, 9.914], [6.871, 6.761, 8.907], [1.037, 9.717, 0.187], [5.724, 4.246, 5.871], [9.428, 3.693, 2.091], [1.753, 4.108, 6.394]]}}, "run_times": ["melt and quench on the learned potential PET-MAD-S 1.6 (with VASP's single points, to correct its pressure), 6 runs (98 to 103 atoms): 4,921 to 9,944 s each on 4 vCPUs (AMD EPYC, Intel Xeon).", "r²SCAN+rVV10 relaxation in VASP, 6 runs (98 to 103 atoms): 572 to 5,931 s each on 16 vCPUs (AMD EPYC, Intel Xeon).", "r²SCAN response to a field in VASP, 4 runs (98 to 103 atoms): 2,171 to 2,552 s each on 16 vCPUs (AMD EPYC, Intel Xeon).", "r²SCAN+rVV10 force constants in VASP, 4 runs (98 to 103 atoms): 1,109 to 1,394 s each on 16 vCPUs (AMD EPYC, Intel Xeon).", "r²SCAN+rVV10 elastic constants in VASP, 5 runs (98 to 103 atoms): 1,600 to 3,215 s each on 16 vCPUs (AMD EPYC, Intel Xeon).", "HSE06 levels in VASP, 4 runs (98 to 103 atoms): 255 to 431 s each on 16 vCPUs (AMD EPYC).", "r²SCAN optical spectrum in VASP, 4 runs (98 to 103 atoms): 577 to 1,321 s each on 16 vCPUs (AMD EPYC, Intel Xeon).", "r²SCAN+rVV10 elastic constants in VASP, with no result: 1,186 s on 16 vCPUs (Intel Xeon)."]}